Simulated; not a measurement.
{"formula": "Au2Zn2Ga", "space_group": "Pmmn", "property": "plasma frequency and Fermi velocity", "method": {"name": "r²SCAN", "program": "The DFT code and BoltzTraP2 26.3.1", "known_error": "In our tests on 28 metals, its plasma frequencies missed the measured ones by 13% in the median and were mostly too high, most of all in the magnets Fe and FeSn, at 1.7 and 2.6 times the measured."}, "notes": ["BoltzTraP2 interpolated the bands from 3728 irreducible k-points. The sums over the Fermi surface are at 300 K, without spin–orbit coupling. The plasma frequency is Drude's, unscreened. All electrons are taken to have one mean free path λ, which isn't calculated. Correlations that make electrons heavier are left out."], "values": {"plasma_frequency_eV": 7.57, "rms_fermi_velocity_1e5_m_per_s": 11.7, "resistivity_times_mean_free_path_1e-16_ohm_m2": 10.2, "lowest_plasma_frequency_eV": 6.34, "highest_plasma_frequency_eV": 8.4, "resistivity_times_mean_free_path_along_best_axis_1e-16_ohm_m2": 8.43, "resistivity_times_mean_free_path_along_worst_axis_1e-16_ohm_m2": 14.6}, "structure": {"origin_choice": 2, "cell": {"a": 4.342, "b": 4.406, "c": 9.161}, "sites": [["Au", "2a", 0.25, 0.25, 0.0268], ["Au", "2a", 0.25, 0.25, 0.657], ["Zn", "2b", 0.25, 0.75, 0.1853], ["Zn", "2b", 0.25, 0.75, 0.4998], ["Ga", "2b", 0.25, 0.75, 0.8097]], "relaxed_in": "r²SCAN", "starting_structure": "a calculated one from the Alexandria database"}, "ground_state": {"method": "r²SCAN", "program": "dft", "energy_above_hull_meV_per_atom": 40, "magnetic_order": "none"}, "notes_on_the_results": {"notes": ["The plasma frequency is 8.40 eV along b, 7.81 along a and 6.34 along c, with a root mean square of 7.57. On their own k-mesh, these sums have 0.28 states per eV and atom at the Fermi level.", "The resistivity times λ is 8.43 × 10⁻¹⁶ Ω m² along b, 9.46 along a and 14.6 along c, with a harmonic mean of 10.2."]}, "run_times": {"this_property": ["r²SCAN single point with band energies, 11 runs (10 atoms, 252 k-points): from 12 s (bands at 90 k-points) to 36 s (bands at 1,243 k-points) on 16 vCPUs (AMD EPYC), summing to 4.3 min.", "BoltzTraP2, band interpolation and Boltzmann transport, 4 runs (10 atoms, 6 bands): from 13 s (216 irreducible k-points) to 24 s (1,331 irreducible k-points) on 4 vCPUs (AMD EPYC), summing to 68 s.", "BoltzTraP2, band interpolation and Boltzmann transport (10 atoms, 6 bands, 3,728 irreducible k-points): 1.7 min on 32 vCPUs (AMD EPYC).", "Together these used 2.1 vCPU-hours."]}}